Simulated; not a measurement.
{"title": "First ligand exchange, on β-Si₃N₄(0001) with 6.0 NH₂ and 6.0 NH per nm²: WF₆ binds at N–H and loses F as HF", "sort": "first ligand exchange", "process": "Steps of this sort occur in a precursor's half-cycle of atomic layer deposition. These molecules and this surface are one of many combinations that were calculated for comparison, and need not be a working process.", "equation": "N–H* + WF₆ → N–WF₅* + HF", "notation": "A star marks what is bound to the surface.", "surface": "β-Si₃N₄(0001) with 6.0 NH₂ and 6.0 NH per nm²", "molecules": ["WF₆, tungsten hexafluoride", "HF, hydrogen fluoride"], "series": [{"series": "on several surfaces: WF₆ binds at X–H and loses F as HF", "what_changes": "the surface", "here": "β-Si₃N₄(0001) with 6.0 NH₂ and 6.0 NH per nm²"}, {"series": "on β-Si₃N₄(0001) with 6.0 NH₂ and 6.0 NH per nm²: MF₆ binds at N–H and loses F as HF", "what_changes": "the central atom M", "here": "W"}, {"series": "on β-Si₃N₄(0001) with 6.0 NH₂ and 6.0 NH per nm²: WL₆ binds at N–H and loses L as HL", "what_changes": "the ligand L", "here": "F"}, {"series": "on β-Si₃N₄(0001) with 6.0 NH₂ and 6.0 NH per nm²: WF₆ loses one F after another, the first as it arrives from the gas", "what_changes": "the number of ligands already lost", "here": 0}], "method": {"slab": "The slab was cut from the bulk crystal, with five atomic planes. Its lowest layers are held at the bulk's places, and their cut bonds are capped with H. Its top was annealed with the learned potential PET-MAD-S 1.6, and r²SCAN+rVV10 then chose among several forms. The cell has r²SCAN+rVV10's own lattice constants. The crystal's own narrow channels run straight through the slab, to its held back. For this record DFT relaxed all but the 60 held atoms of the slab's 159 (Si₄₅N₆₉H₄₅), in a periodic cell of 13.16 by 13.16 Å at 120° (1.50 nm²) that is 25 Å high.", "dft": "Plane-wave PAW DFT in our DFT code, with a cutoff of 570 eV (around which the plane waves fade out), the Γ point alone, Gaussian smearing of 0.01 eV and a dipole correction. Each gas is one molecule in a box, at the same cutoff. Structures were converged on r²SCAN+rVV10's own forces, to 0.03 eV/Å unless a doubt says otherwise, by our optimiser, in which a learned potential only chooses the next point. Each energy is then a single point with a search for lower electronic states, magnetic ones included. The values in HSE06-D3(BJ), rev-vdW-DF2, RPBE and ωB97M-V are such single points on r²SCAN+rVV10's structures, and not those methods' own minima or saddles. RPBE has no dispersion term, so can put a state that dispersion binds, as it does a large adsorbed molecule, far too high.", "search": "Paths were searched with the potential PET-MAD (PET-MAD-S 1.6, learned from r²SCAN without spin), with D3(BJ) added. From 26 choices of reacting atoms it relaxed 224 poses with the bonds half made, tried to climb from 34 of them to saddles, and drove the bonds from 20 other starts, and found 36 paths, repeats included. The choices were of these sorts: at an NH₂ bonded to one Si, with that group's own hydrogen; at an NH₂ bonded to one Si, with the proton brought to an NH bonded to two Si; at an NH₂ bonded to one Si, with the proton brought to an NH₂ bonded to one Si; at an NH bonded to two Si, with that group's own hydrogen; at an NH bonded to two Si, with the proton brought to an NH₂ bonded to one Si; at an NH bonded to two Si, with the proton brought to an NH bonded to two Si; at an NH bonded to two Si, with that group's own hydrogen, from a start that also touches an NH₂ bonded to one Si; at an NH₂ bonded to one Si, with that group's own hydrogen, from a start that also touches an NH bonded to two Si; and 1 more. A second learned potential made 183 further searches for saddles and relaxed 200 poses of the adsorbed gas. 8 of the lowest paths were then tried in DFT. The record gives one that runs downhill from the gas if there is one, and otherwise the lowest, preferring those without side reactions. Each saddle has a negative curvature in DFT, and was followed down on both sides. A lower path, or another reaction altogether, may exist. Any barrier between the gas and the path's start wasn't searched for in DFT.", "zero_point_terms": "They are harmonic, from the vibrations of 15 atoms at and around the reacting bonds, with all the others held. Each is for r²SCAN+rVV10's own states, and needn't suit a method whose value is between others. ", "warnings": "The optimiser's points go through the program's interface for dynamics, which can warn of a trajectory's energy whenever the search jumps to an unrelated structure. A real change of electronic state at a given structure shows against its single point, and is then listed as a doubt."}, "known_errors": ["This sort of step missed our check against measurements. Against 4 measured apparent activation energies, of silanes with silica's OH and of water with Al–CH₃, with zero-point terms added, r²SCAN+rVV10 was off by 0.27 eV on average (31% of their mean size), and too low in 2. On the same structures the error was 0.26 eV (30%) in HSE06-D3(BJ), 0.28 eV (33%) in rev-vdW-DF2, 0.48 eV (56%) in RPBE. Of 5 differences over 0.3 eV between those cases, r²SCAN+rVV10 had the right sign in 3, and was off by 0.45 eV (55%) on average. One reference was measured in supercritical CO₂, and one is our slope through two measured rates. No barrier of a metal precursor, or on a nitride, was checked. As a rough test of energies, one molecule's ligand exchanges in r²SCAN+rVV10 released this share of a whole cycle's measured heat, which includes the film's condensation: 72% for Al₂O₃.", "In 97 random steps of this kind, searched with one potential, a second search with twice the tries found a path more than 0.1 eV lower, or one with no barrier, in 16, where barriers averaged 0.9 eV. Three slower ones hadn't ended, and neither search can find a mechanism that wasn't among its routes.", "On our structures, mostly of non-metals, VASP's single points repeated 133 of r²SCAN+rVV10's barriers to 0.008 eV on average (1% of their mean size), and 159 reaction energies to 0.012 eV (1%). A finer k-mesh moved such values by under 0.01 eV on average (under 1%), and by 0.17 eV at most.", "Energies are electronic ones, extrapolated to no smearing, with no zero-point, thermal or entropy terms and no spin–orbit coupling. They hold for this slab and coverage, and the slab's size wasn't varied for this case."], "doubts": ["Some of these results are doubtful; see the notes after them."], "reacting_bonds": {"site_and_mechanism": "at an NH₂ bonded to one Si, with that group's own hydrogen, from a start that also touches an NH₂ bonded to one Si (as the search began, since a pair that it drew together doesn't meet on the path)", "bonds_to_form": ["W160–N143"], "bonds_to_break": ["N143–H147", "W160–F162"], "pairs_that_the_search_drew_together": ["W160–N134", "H147–F162"]}, "outcome": "One saddle was found on the path.", "values": [{"quantity": "barrier", "definition": "The energy of the saddle less that of the adsorbed complex. The path itself starts 0.31 eV above the latter, and no barrier between those two was calculated.", "eV": null}, {"quantity": "saddle's energy from the gas", "definition": "The energy of the saddle less that of the reactants apart. It's negative where the saddle lies below the gas's level.", "eV": null}, {"quantity": "reverse barrier", "definition": "The energy of the saddle less that of the path's end.", "eV": {"r²SCAN+rVV10": 0.65, "HSE06-D3(BJ)": 0.83, "rev-vdW-DF2": 0.62, "RPBE": 0.69, "ωB97M-V": 0.73}, "agreement": "The slab's 4 methods with dispersion span 0.21 eV, or 32% of r²SCAN+rVV10's value.", "zero_point_term_to_add_eV": {"r²SCAN+rVV10": -0.01}}, {"quantity": "largest rise", "definition": "Each method's own largest rise from one state to a later one, between the reactants and the products, among the states that it calculated. In r²SCAN+rVV10 it's from the adsorbed complex to the saddle.", "eV": null}, {"quantity": "adsorption energy", "definition": "The energy of the adsorbed complex less that of the reactants apart. It's negative where the gas binds. The value includes a change of the surface's own, in which N134–H137 parted. Only places near the reacting sites were searched.", "eV": {"r²SCAN+rVV10": -1.08, "HSE06-D3(BJ)": -1.08, "rev-vdW-DF2": -0.81, "RPBE": 0.32, "ωB97M-V": -1.0}, "agreement": "The slab's 4 methods with dispersion agree on the sign, and span 0.27 eV, or 25% of r²SCAN+rVV10's value. RPBE, without dispersion, has the opposite sign to r²SCAN+rVV10.", "zero_point_term_to_add_eV": {"r²SCAN+rVV10": 0.08}}, {"quantity": "reaction energy", "definition": "The energy of the products apart less that of the reactants apart. It's negative where the step releases energy. The surface after was relaxed from this path's end, and may not be in its lowest form.", "eV": {"r²SCAN+rVV10": -0.61, "HSE06-D3(BJ)": -1.0, "rev-vdW-DF2": -0.58, "RPBE": -0.04, "ωB97M-V": -0.69}, "agreement": "The slab's 4 methods with dispersion agree on the sign, and span 0.42 eV, or 69% of r²SCAN+rVV10's value. RPBE, without dispersion, has the same sign as r²SCAN+rVV10.", "zero_point_term_to_add_eV": {"r²SCAN+rVV10": -0.09}}, {"quantity": "reaction energy before anything leaves", "definition": "The energy of the path's end less that of the reactants apart.", "eV": {"r²SCAN+rVV10": -0.71, "HSE06-D3(BJ)": -0.88, "rev-vdW-DF2": -0.52, "RPBE": 0.49, "ωB97M-V": -0.66}, "agreement": "The slab's 4 methods with dispersion agree on the sign, and span 0.36 eV, or 51% of r²SCAN+rVV10's value. RPBE, without dispersion, has the opposite sign to r²SCAN+rVV10.", "zero_point_term_to_add_eV": {"r²SCAN+rVV10": -0.01}}, {"quantity": "desorption energy of what leaves", "definition": "The energy of the products apart less that of the path's end. It includes the surface's relaxation afterwards, and no barrier to it was searched for.", "eV": {"r²SCAN+rVV10": 0.1, "HSE06-D3(BJ)": -0.12, "rev-vdW-DF2": -0.06, "RPBE": -0.53, "ωB97M-V": -0.04}, "agreement": "The slab's 4 methods with dispersion disagree on the sign, and span 0.22 eV. RPBE, without dispersion, has the opposite sign to r²SCAN+rVV10.", "zero_point_term_to_add_eV": {"r²SCAN+rVV10": -0.08}}], "notes": ["No rate is given, since the barrier or the vibrations that were calculated don't support one."], "states": {"about": "All of these are r²SCAN+rVV10's, unless a key names another method. An atom's number is its place in the cell, and a bonded neighbour is any atom within about 1.3 times the sum of the covalent radii, which at a saddle can be a mere contact. Energies count from the surface before the step, with any arriving gas far away. An imaginary wavenumber is from DFT's curvature along a direction that the optimiser's model gave, so its size is a lower limit. Stiff vibrations are the harmonic ones above 1300 cm⁻¹, of the atoms around the reacting bonds alone. A slab's gap and edges are those of the whole thin slab at its k-points, surface states and underside included, so they aren't the material's own. Where a molecule has no bound empty level, its LUMO is a state of its box. The dipole is the whole cell's, and is positive where its positive end is on top.", "in_order": [{"state": "the surface before the step", "is": "a minimum", "lengths_Å": {"N143–H147": 1.01}, "stiff_vibrations_per_cm": [1533, 1538, 3524, 3526, 3624, 3625], "bonded_neighbours_Å": {"N134": "H140 1.01, H137 1.01, Si86 1.73", "N143": "H149 1.01, H147 1.01, Si89 1.73", "H147": "N143 1.01"}, "bader_charges_e": {"N134": -1.57, "N143": -1.57, "H147": 0.36}, "gap_eV": {"r²SCAN+rVV10": 3.73, "HSE06-D3(BJ)": 4.21}, "band_edges_from_the_vacuum_eV": {"r²SCAN+rVV10": {"highest_filled": -4.25, "lowest_empty": -0.52}, "HSE06-D3(BJ)": {"highest_filled": -4.84, "lowest_empty": -0.63}}, "dipole_e_Å": 0.76}, {"state": "the arriving gas", "is": "a molecule of WF₆", "lengths_Å": {"W160–F162": 1.84}, "bonded_neighbours_Å": {"W160": "F166 1.84, F165 1.84, F164 1.84, F161 1.84, F162 1.84, F163 1.84", "F162": "W160 1.84"}, "bader_charges_e": {"W160": 3.51, "F162": -0.58}, "homo_lumo_gap_eV": {"r²SCAN+rVV10": 5.94, "HSE06-D3(BJ)": 7.39}}, {"state": "the adsorbed complex", "is": "a minimum off the path, the lowest that was found with the gas whole, which may lie at another site", "energy_eV": -1.08, "lengths_Å": {"W160–F162": 1.99, "W160–N134": 1.94, "F162–H137": 1.73}, "stiff_vibrations_per_cm": [1349, 1591, 1640, 3138, 3188, 3218, 3502], "bonded_neighbours_Å": {"N134": "H140 1.03, Si86 1.72, W160 1.94", "H137": "N143 1.04", "W160": "F165 1.88, F161 1.88, F163 1.91, F166 1.91, F164 1.96, F162 1.99, N134 1.94", "F162": "W160 1.99"}, "bader_charges_e": {"N134": -1.67, "H137": 0.52, "W160": 3.37, "F162": -0.71, "sum over the atoms from the gas": -0.59}, "gap_eV": {"r²SCAN+rVV10": 2.12, "HSE06-D3(BJ)": 3.06}, "dipole_e_Å": -0.72, "other_bonds_since_the_reactants": "H137–N143 formed, and N134–H137 parted"}, {"state": "the path's start", "is": "a minimum", "energy_eV": -0.77, "lengths_Å": {"W160–N143": 1.98, "N143–H147": 1.02, "W160–F162": 1.91, "W160–N134": 4.7, "H147–F162": 2.12}, "other_bonds_since_the_reactants": "N99–H149 formed, and N143–H149 parted"}, {"state": "the saddle", "is": "a saddle", "energy_eV": -0.05, "lengths_Å": {"W160–N143": 1.9, "N143–H147": 1.08, "W160–F162": 2.56, "W160–N134": 4.78, "H147–F162": 1.43}, "angles_deg": {"H147–N143–W160": 92, "F162–W160–N143": 63}, "imaginary_wavenumber_per_cm": 188, "stiff_vibrations_per_cm": [1560, 2434, 3115, 3535, 3653], "bonded_neighbours_Å": {"N134": "H140 1.01, H137 1.01, Si86 1.71", "N143": "H147 1.08, Si89 1.73, W160 1.90", "H147": "N143 1.08", "W160": "F166 1.85, F163 1.87, F164 1.88, F161 1.90, F165 1.91, N143 1.90", "F162": "none"}, "bader_charges_e": {"N134": -1.61, "N143": -1.67, "H147": 0.54, "W160": 3.33, "F162": -0.78}, "gap_eV": {"r²SCAN+rVV10": 1.93, "HSE06-D3(BJ)": 2.87}, "dipole_e_Å": -0.75, "other_bonds_since_the_reactants": "N99–H149 formed, and N143–H149 parted"}, {"state": "the path's end", "is": "a minimum", "energy_eV": -0.71, "lengths_Å": {"W160–N143": 1.83, "N143–H147": 1.65, "W160–F162": 3.3, "W160–N134": 4.56, "H147–F162": 0.97}, "stiff_vibrations_per_cm": [1559, 2939, 3017, 3564, 3672], "bonded_neighbours_Å": {"N134": "H140 1.00, H137 1.01, Si86 1.70", "N143": "Si89 1.74, W160 1.83", "H147": "F162 0.97", "W160": "N143 1.83, F166 1.87, F163 1.87, F161 1.89, F165 1.89, F164 1.91", "F162": "H147 0.97"}, "bader_charges_e": {"N134": -1.62, "N143": -1.67, "H147": 0.69, "W160": 3.27, "F162": -0.78}, "gap_eV": {"r²SCAN+rVV10": 2.08, "HSE06-D3(BJ)": 3.08}, "dipole_e_Å": -0.77, "other_bonds_since_the_reactants": "N99–H149 formed, and N143–H149 parted"}, {"state": "the surface after the step", "is": "a minimum", "lengths_Å": {"W160–N143": 1.79, "W160–N134": 4.72}, "stiff_vibrations_per_cm": [1554, 2868, 3521, 3638], "bonded_neighbours_Å": {"N134": "H140 1.01, H137 1.01, Si86 1.72", "N143": "Si89 1.70, W160 1.79", "W160": "N143 1.79, F165 1.88, F161 1.89, F163 1.90, F166 1.90, F164 1.92"}, "bader_charges_e": {"N134": -1.59, "N143": -1.64, "W160": 3.26}, "gap_eV": {"r²SCAN+rVV10": 2.49, "HSE06-D3(BJ)": 3.51}, "band_edges_from_the_vacuum_eV": {"r²SCAN+rVV10": {"highest_filled": -6.2, "lowest_empty": -3.71}, "HSE06-D3(BJ)": {"highest_filled": -6.84, "lowest_empty": -3.33}}, "dipole_e_Å": -0.86, "other_bonds_since_the_reactants": "N99–H149 formed, and N143–H149 parted"}, {"state": "the leaving gas", "is": "a molecule of HF", "lengths_Å": {"H147–F162": 0.92}, "stiff_vibrations_per_cm": [4095], "bonded_neighbours_Å": {"H147": "F162 0.92", "F162": "H147 0.92"}, "bader_charges_e": {"H147": 0.72, "F162": -0.72}, "homo_lumo_gap_eV": {"r²SCAN+rVV10": 9.73, "HSE06-D3(BJ)": 10.74}}]}, "structures": {"about": "Positions in Å of the reacting groups and the atoms that hold them, with the vacuum along +z. The slab is periodic in its plane, so two bonded atoms may be printed a cell apart. The minima and saddles are r²SCAN+rVV10's.", "the path's start": "Si86 1.54 9.80 13.04; Si89 3.87 11.63 13.01; N134 2.07 9.03 14.46; H137 2.50 9.58 15.20; H140 1.75 8.13 14.76; N143 4.33 12.64 14.34; H147 3.93 13.56 14.21; W160 4.81 12.42 16.24; F161 4.17 10.62 15.88; F162 4.11 14.19 16.23; F163 6.31 13.59 16.39; F164 5.47 11.73 17.86; F165 6.31 11.45 15.46; F166 3.16 12.31 17.14", "the saddle": "Si86 1.53 9.79 13.04; Si89 3.85 11.62 12.99; N134 2.11 9.02 14.45; H137 2.36 9.61 15.23; H140 1.77 8.12 14.74; N143 4.34 12.59 14.34; H147 4.14 13.65 14.30; W160 4.66 12.66 16.21; F161 3.59 11.09 16.28; F162 4.13 14.87 15.04; F163 6.05 13.89 16.39; F164 5.08 12.10 17.96; F165 6.08 11.43 15.83; F166 3.22 13.52 16.97", "the path's end": "Si86 1.54 9.80 13.04; Si89 3.89 11.62 13.04; N134 2.06 8.99 14.45; H137 2.42 9.51 15.23; H140 1.73 8.07 14.70; N143 4.48 12.41 14.47; H147 4.26 14.03 14.69; W160 4.87 12.11 16.23; F161 4.03 10.42 16.13; F162 4.14 14.99 14.80; F163 5.88 13.66 16.50; F164 5.15 11.58 18.04; F165 6.52 11.25 15.90; F166 3.34 12.97 16.87"}, "notes_on_the_results": {"doubts": ["By the adsorbed complex, N134–H137 parted too. The equation doesn't show that, and the energies include it.", "By the path's start, N143–H149 parted too. The equation doesn't show that, and the energies include it."]}, "run_times": ["search for the step's paths with the learned potential PET-MAD and D3(BJ) (166 atoms): 9,539 s on 16 vCPUs (Intel Xeon).", "first guesses at the step's saddles with the learned potential PET-MAD and D3(BJ) (166 atoms): 1,091 s on 16 vCPUs (AMD EPYC).", "searches for saddles and their ends with a learned potential, and not DFT, 3 runs (166 atoms): 38 to 403 s each on one shared H100.", "turning groups about their bonds, with no energies: 2 s on 4 vCPUs (AMD EPYC).", "relaxations with a learned potential, and not DFT, 2 runs (164 to 166 atoms): 23 to 60 s each on one shared H100.", "checks of the proposed structures with the learned potential PET-MAD and D3(BJ), 2 runs (166 atoms): 39 to 573 s each on 8 vCPUs (AMD EPYC).", "r²SCAN+rVV10 relaxation in our DFT code, with the learned potential PET-MAD choosing the steps, 9 runs (159 to 166 atoms): 34 to 114 s each on 16 vCPUs (AMD EPYC).", "r²SCAN+rVV10 single point in our DFT code, with a search for lower electronic states, 12 runs (159 to 166 atoms): 52 to 131 s each on 16 vCPUs (AMD EPYC).", "r²SCAN+rVV10 relaxation of a molecule in our DFT code, with the learned potential PET-MAD choosing the steps, 2 runs (2 to 7 atoms): 19 to 21 s each on 8 vCPUs (AMD EPYC, Intel Xeon).", "r²SCAN+rVV10 single point of a molecule in our DFT code, with a search for lower electronic states, 2 runs (2 to 7 atoms): 20 to 31 s each on 8 vCPUs (AMD EPYC, Intel Xeon).", "r²SCAN+rVV10 search for saddles and their ends in our DFT code, with the learned potential PET-MAD choosing the steps (166 atoms): 3,910 s on 16 vCPUs (AMD EPYC).", "search for the lowest product with the learned potential PET-MAD and D3(BJ) (166 atoms): 754 s on 16 vCPUs (Intel Xeon).", "rev-vdW-DF2 single point of a molecule in our DFT code, with a search for lower electronic states, 2 runs (2 to 7 atoms): 14 to 19 s each on 8 vCPUs (AMD EPYC, Intel Xeon).", "RPBE single point of a molecule in our DFT code, with a search for lower electronic states, 2 runs (2 to 7 atoms): 7 to 11 s each on 8 vCPUs (AMD EPYC, Intel Xeon).", "HSE06-D3(BJ) single point of a molecule in our DFT code, with a search for lower electronic states (7 atoms): 12 s on one H200.", "ωB97M-V single point of a molecule in our DFT code, with a search for lower electronic states (7 atoms): 14 s on one H200.", "HSE06-D3(BJ) single point of a molecule in our DFT code, with a search for lower electronic states (2 atoms): 17 s on 8 vCPUs (Intel Xeon).", "ωB97M-V single point of a molecule in our DFT code, with a search for lower electronic states (2 atoms): 48 s on 8 vCPUs (Intel Xeon).", "rev-vdW-DF2 single point in our DFT code, with a search for lower electronic states (159 atoms): 52 s on 16 vCPUs (AMD EPYC).", "RPBE single point in our DFT code, with a search for lower electronic states (159 atoms): 27 s on 16 vCPUs (AMD EPYC).", "HSE06-D3(BJ) single point in our DFT code, with a search for lower electronic states (159 atoms): 14 s on one H200.", "ωB97M-V single point in our DFT code, with a search for lower electronic states (159 atoms): 25 s on one H200.", "rev-vdW-DF2 single points on 4 structures in our DFT code, with a search for lower electronic states (166 atoms): 220 s on 16 vCPUs (AMD EPYC).", "RPBE single points on 4 structures in our DFT code, with a search for lower electronic states (166 atoms): 152 s on 16 vCPUs (AMD EPYC).", "HSE06-D3(BJ) single points on 4 structures in our DFT code, with a search for lower electronic states (166 atoms): 71 s on one H200.", "ωB97M-V single points on 4 structures in our DFT code, with a search for lower electronic states (166 atoms): 163 s on one H200.", "r²SCAN+rVV10 force constants by finite differences in our DFT code, 5 runs (159 to 166 atoms): 407 to 862 s each on 16 vCPUs (AMD EPYC).", "r²SCAN+rVV10 force constants by finite differences in our DFT code, 2 runs (2 to 7 atoms): 43 to 131 s each on 8 vCPUs (AMD EPYC, Intel Xeon)."]}